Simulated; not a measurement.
{"formula": "ZrTi4Ru", "space_group": "C2/m", "property": "optical response and colour of a metal", "method": {"name": "r²SCAN", "program": "dft", "known_error": "In our tests on 21 metals, its reflectance near 633 nm missed the measured one by 4 percentage points in the median, but by 19 to 28 in copper, TiN and AuAl₂, and in an earlier test by 38 in VN."}, "notes": ["The spectrum is that of independent particles, without local fields or spin–orbit coupling. The free electrons' damping isn't calculated, but taken as 0.1 eV. The transitions between bands are smeared by 0.1 eV, and their lifetimes, which would smooth peaks and dips, are left out.", "A reflectance is a flat surface's at normal incidence, and the colour is that of its mirror reflection in daylight. They and ε are means over polarisations. The film is free-standing and has that mean ε, and the sunlight is AM1.5G. The sphere is far smaller than the wavelength, and a value for a range is a mean over photon energy.", "The lowest plasmon is taken as the first energy at which ε₁ rises through zero with an ε₂ under 2, or under 5 if that zero is sharp. The strongest peak of energy loss can lie far higher. Over 8 eV ε₁ often grazes zero, so the plasmon can be many eV wide, and another zero could have counted. Its energy hasn't been tested against measurement."], "values": {"unscreened_plasma_energy_of_free_electrons_eV": 2.9, "least_unscreened_plasma_energy_over_polarisations_eV": 2.51, "polarisation_of_plasmon_and_onset": "in the direction in which the crystal conducts best", "lowest_plasmon_eV": 9.5, "interband_onset_eV": null, "reflectance_percent": {"450 nm": 55, "550 nm": 57, "633 nm": 57, "650 nm": 57}, "permittivity_at_633_nm": {"ε1": 3.9, "ε2": 28}, "interband_ε2": {"0.5 eV": 75, "0.75 eV": 45, "1 eV": 34, "1.25 eV": 31, "1.5 eV": 31, "2 eV": 27, "3 eV": 20, "5 eV": 10}, "colour_CIELAB": {"L*": 80, "a*": -1, "b*": 1, "C*": 2}, "sunlight_absorbed_by_an_opaque_piece_percent": 41, "daylight_through_a_10_nm_film_percent": 16, "width_of_hyperbolic_range_eV": 0.0, "absorption_of_a_small_sphere_in_water_um2_per_um3": {"400 to 700 nm": 11, "700 to 1350 nm": 4.1}, "mean_interband_ε2_from_800_to_2500_nm": 39}, "structure": {"cell": {"a": 9.777, "b": 4.525, "c": 5.578, "beta": 123.09}, "sites": [["Zr", "2a", 0, 0, 0], ["Ti", "4i", 0.294, 0, 0.6499], ["Ti", "4i", 0.3473, 0, 0.1919], ["Ru", "2c", 0, 0, 0.5]], "relaxed_in": "r²SCAN", "starting_structure": "a calculated one from the Alexandria database"}, "ground_state": {"method": "r²SCAN", "program": "dft", "energy_above_hull_meV_per_atom": 38, "magnetic_order": "none"}, "notes_on_the_results": {"notes": ["The free electrons' plasma energy is 2.90 eV (3.2 along b, 3.0 along c and 2.5 perpendicular to the bc plane). The plasmon is given for light polarised in the direction in which the crystal conducts best. That polarisation's ε₁ first rises through zero at 1.18 eV, but with an ε₂ of 26 that is too damped to count as a plasmon. The lowest zero that is sharp, or has little loss, is the plasmon at 9.50 eV.", "For light polarised in the direction in which the crystal conducts best, the ε₂ of the transitions between bands is already over 1 at 0.3 eV, the lowest energy that is looked at, so no onset is given. A clear window, in which it stays under 1 just above the plasmon, is looked for only where the plasmon lies under 5 eV.", "At 633 nm, depending on the polarisation, the reflectance runs from 54 to 59%, a contrast of 5 points.", "The absorption of a small sphere of it in water has no strong, clear peak between 0.5 and 5 eV, but rises to 47 μm² per μm³ by 5 eV. The sphere's plasmon needs ε₁ near −3.5 and a small ε₂.", "From 2.19 eV to 3.09 eV, ε₁ is negative for one polarisation and positive for another, and that is the widest of several such stretches. But to count as hyperbolic it has to be larger in size than ε₂ in both, and no such range is 0.05 eV wide. Within that stretch it comes nearest at 2.76 eV, where ε is −3.1 + 20i along b and 3.1 + 22i at 7° from a."]}, "run_times": {"this_property": ["r²SCAN single point with independent-particle optics (6 atoms, 576 k-points, 288-point k-mesh for the optics, 101 bands, k·p interpolation between the k-points): 75 s on 4 vCPUs (AMD EPYC)."]}}